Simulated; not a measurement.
{"formula": "SnNb2O6", "space_group": "C2/c", "property": "relaxed structure and ground state", "method": {"name": "vdW-DF-cx", "program": "VASP 6.6.1", "in_general": "The crystal is relaxed with density functional theory in VASP, a plane-wave PAW code, using vdW-DF-cx, a nonlocal van der Waals functional, with spin. DFT starts from a learned potential's guess (PET-MAD or PET-OMat) where that lies near the starting structure, and from the starting structure too where the guess goes far. A few collinear magnetic orders are tried wherever a moment survives, and the relaxation keeps the starting symmetry unless such an order lowers it. All this is at 0 K, for perfectly ordered crystals, without zero-point energy, spin–orbit coupling or a Hubbard U. VASP gives the energies, forces and stresses, and our own optimiser moves the atoms and the cell, with the stress corrected for the finite cutoff."}, "structure": {"cell": {"a": 17.102, "b": 4.886, "c": 5.556, "beta": 90.94}, "sites": [["Sn", "4e", 0, 0.2367, 0.25], ["Nb", "8f", 0.1696, 0.2396, 0.6749], ["O", "8f", 0.0725, 0.08, 0.5919], ["O", "8f", 0.1423, 0.458, 0.9321], ["O", "8f", 0.2193, 0.0637, 0.3504]], "relaxed_in": "vdW-DF-cx", "starting_structure": "a measured one from the Crystallography Open Database", "before_relaxation": {"space_group": "C2/c", "cell": {"a": 17.093, "b": 4.877, "c": 5.558, "beta": 90.85}, "sites": [["Sn", "4e", 0, 0.2405, 0.25], ["Nb", "8f", 0.1699, 0.2419, 0.6723], ["O", "8f", 0.0731, 0.0799, 0.5987], ["O", "8f", 0.1426, 0.4581, 0.9308], ["O", "8f", 0.2192, 0.0632, 0.3527]]}}, "values": {"volume_Å3_per_atom": 12.89, "density_g_per_cm3": 5.73, "formation_energy_eV_per_atom": -2.479, "band_gap_eV": 1.8, "least_direct_gap_eV": 1.87, "magnetic_order": "none"}, "measured": ["Measured at an unlisted temperature: a = 17.093 Å, b = 4.877 Å, c = 5.558 Å and β = 90.85° (Ercit and Černý, The Canadian Mineralogist 26, 899, 1988; COD 9004194). The relaxed volume is 0.2% larger. In the measured cell, the relaxed fractional coordinates put every atom within 0.04 Å of its measured place."], "notes_on_the_results": {"notes": ["Relaxed SnNb₂O₆: space group C2/c, 18 atoms in the primitive cell, 12.89 Å³ per atom, 5.73 g/cm³", "Neighbours: Sn has 4 O (2 at 2.18 and 2 at 2.38 Å) [SnO₄, all to one side, with angles of 75, 79, 89 and 142°]. Nb has 6 O at 1.85 to 2.18 Å [NbO₆ octahedron, uneven bonds, angles 76 to 101°]. O1 has 1 Nb at 1.88 Å and 2 Sn at 2.18 and 2.38 Å. O2 has 2 Nb at 1.85 and 2.05 Å (150° apart). O3 has 3 Nb (1 at 1.96, 1 at 2.14 and 1 at 2.18 Å). The shortest Nb–Nb distance is 3.40 Å, Sn–Sn 3.61 Å and Sn–Nb 3.71 Å.", "Formation energy: −2.479 eV per atom, from white Sn (space group I4_1/amd; vdW-DF-cx puts this form 56 meV per atom lower than grey Sn), bcc Nb (space group Im-3m) and O₂ molecules.", "Magnetism: no moments survive from a start with parallel spins.", "Band gap (vdW-DF-cx): 1.80 eV, indirect, from the zone-boundary point k = (1, 0, 0) to a point near k = (0.89, 0.26, −0.13). The least direct gap is 1.87 eV, at a point near k = (0.99, 0.2, 0.06). Here k is in the reciprocal axes of the conventional cell."]}, "run_times": {"this_calculation": ["VASP, vdW-DF-cx single point, 2 runs (18 atoms): 2.0 min (100 k-points) and 4.4 min (25 k-points, spin-polarised, light settings) on 32 vCPUs (Intel Xeon).", "The learned potential PET-OMat, finite-difference Hessian to precondition DFT's relaxation (18 atoms): 16 s on 4 vCPUs (Intel Xeon).", "VASP, vdW-DF-cx relaxation (18 atoms, 25 k-points, 5 steps): 4.4 min on 32 vCPUs (Intel Xeon).", "VASP, vdW-DF-cx single point with band energies (18 atoms, 36 k-points, bands at 147 k-points): 11 min on 32 vCPUs (Intel Xeon).", "Together these used 12 vCPU-hours."]}}